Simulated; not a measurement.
{"formula": "ZrSe2S", "space_group": "P2_1/m", "property": "effective masses", "method": {"name": "r²SCAN+rVV10 without spin–orbit coupling or phonons, as the bare bands' conductivity masses, averaged over each edge's carriers at 300 K", "program": "The DFT code and BoltzTraP2 26.3.1", "known_error": "In our tests against HSE06 with spin–orbit coupling, r²SCAN's mean masses were 8% off for the electrons of 12 semiconductors and 13% off for the holes of nine, which were mostly too light."}, "notes": ["The layers lie in the ab plane.", "A carrier's mass is the harmonic mean over directions.", "The distance to the next band is the least at one k-point, among the states within 0.1 eV of the edge.", "Coordinates of k are in the reciprocal axes of the conventional cell."], "caution": "The crystal's structure or ground state is in some doubt; see the notes after the results.", "values": {"electron_mass_mₑ": 0.44, "electron_masses_by_direction_mₑ": {"normal to the bc plane": 0.19, "along c": 1.0, "along b": 2.1}, "electron_mass_within_layers_mₑ": 0.35, "electron_density_of_states_mass_mₑ": 0.71, "effective_density_of_conduction_states_at_300_K_per_cm3": 1.5e+19, "conduction_bottom_at": "zone-boundary point k = (0.5, 0, 0)", "distance_to_the_next_conduction_band_eV": 0.27, "hole_mass_mₑ": 0.53, "hole_masses_by_direction_mₑ": {"along b": 0.2, "at 16° from [101]": 2.6, "at 14° from [10−1]": 3.8}, "hole_mass_within_layers_mₑ": 0.38, "hole_density_of_states_mass_mₑ": 1.3, "effective_density_of_valence_states_at_300_K_per_cm3": 3.7e+19, "valence_top_at": "Γ", "distance_to_the_next_valence_band_eV": 0.19}, "structure": {"cell": {"a": 5.348, "b": 3.731, "c": 9.308, "beta": 97.83}, "sites": [["Zr", "2e", 0.2093, 0.25, 0.3384], ["Se", "2e", 0.6317, 0.25, 0.8476], ["Se", "2e", 0.7345, 0.25, 0.4441], ["S", "2e", 0.0372, 0.25, 0.8178]], "relaxed_in": "r²SCAN+rVV10", "starting_structure": "a calculated one from the Open Quantum Materials Database"}, "ground_state": {"method": "r²SCAN+rVV10", "program": "dft", "energy_above_hull_meV_per_atom": 40, "magnetic_order": "none"}, "notes_on_the_results": {"notes": ["The remaining notes are on the crystal's structure and ground state.", "The crystal lies 40 meV per atom above another structure of this formula, one from OQMD in space group P2_1/m too but with its atoms arranged differently.", "At its size, the gap in r²SCAN+rVV10 is typically 20 to 40% too narrow, by our tests, and can be under half the real one."]}, "run_times": {"this_property": ["r²SCAN+rVV10 single point with band energies, 5 runs (8 atoms, 126 k-points): from 9 s (bands at 274 k-points) to 12 s (bands at 320 k-points) on 16 vCPUs (AMD EPYC), summing to 51 s.", "BoltzTraP2, band interpolation and Boltzmann transport (8 atoms, 4 bands, 590 irreducible k-points): 6 s on 4 vCPUs (AMD EPYC).", "Together these used 14 vCPU-minutes."]}}